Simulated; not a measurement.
{"formula": "ZrTaMoIr", "space_group": "F-43m", "property": "plasma frequency and Fermi velocity", "method": {"name": "r²SCAN", "program": "The DFT code and BoltzTraP2 26.3.1", "known_error": "In our tests on 28 metals, its plasma frequencies missed the measured ones by 13% in the median and were mostly too high, most of all in the magnets Fe and FeSn, at 1.7 and 2.6 times the measured."}, "notes": ["BoltzTraP2 interpolated the bands from 624 irreducible k-points. The sums over the Fermi surface are at 300 K, without spin–orbit coupling. The plasma frequency is Drude's, unscreened. All electrons are taken to have one mean free path λ, which isn't calculated. Correlations that make electrons heavier are left out."], "structure": {"cell": {"a": 6.479}, "sites": [["Zr", "4a", 0, 0, 0], ["Ta", "4b", 0.5, 0.5, 0.5], ["Mo", "4c", 0.25, 0.25, 0.25], ["Ir", "4d", 0.75, 0.75, 0.75]], "relaxed_in": "r²SCAN", "starting_structure": "a calculated one from the Alexandria database"}, "values": {"plasma_frequency_eV": 3.39, "rms_fermi_velocity_1e5_m_per_s": 5.91, "resistivity_times_mean_free_path_1e-16_ohm_m2": 26.7}, "ground_state": {"method": "r²SCAN", "program": "dft", "energy_above_hull_meV_per_atom": 45, "magnetic_order": "none"}, "notes_on_the_results": {"notes": ["On their own k-mesh, these sums have 0.21 states per eV and atom at the Fermi level."]}, "run_times": {"this_property": ["r²SCAN single point with band energies, 7 runs (4 atoms, 9×9×9 k-mesh): from 5 s (bands at 47 k-points) to 17 s (bands at 320 k-points) on 4 vCPUs, summing to 85 s.", "BoltzTraP2, band interpolation and Boltzmann transport, 4 runs (4 atoms, 4 bands): from 11 s (104 irreducible k-points) to 17 s (624 irreducible k-points) on 4 vCPUs (AMD EPYC), summing to 54 s.", "Together these used 9.3 vCPU-minutes."]}}